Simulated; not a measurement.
{"formula": "C20H24CoN14O4", "space_group": "P-1", "property": "effective masses", "method": {"name": "r²SCAN+rVV10 without spin–orbit coupling or phonons, as the bare bands' conductivity masses, averaged over each edge's carriers at 300 K", "program": "The DFT code and BoltzTraP2 26.3.1", "known_error": "We have no test on magnets or on bands as narrow as its electrons' and holes', whose masses depend strongly on the functional, and whose real carriers often hop as small polarons."}, "notes": ["A carrier's mass is the harmonic mean over directions.", "The distance to the next band is the least at one k-point, among the states within 0.1 eV of the edge.", "A density-of-states mass is that of one band with both spins which would hold as many carriers.", "The moments are held in their order, which a real crystal may have lost at 300 K. Another order, even of nearly the same energy, can halve or double a heavy mass.", "Values are capped at 50 mₑ. A heavier mass is only rough, and the interpolation's noise can make it far too light.", "Coordinates of k are in the reciprocal axes of the conventional cell.", "The remaining notes are on the crystal's structure and ground state.", "Without a U, the gap in r²SCAN+rVV10 of a compound with moments on an open d shell can be several times too narrow.", "r²SCAN+rVV10 can choose the wrong magnetic order, or give one to a crystal that really has none."], "caution": "Some of these results are doubtful; see the notes after them.", "values": {"electron_mass_mₑ": "over 50", "electron_masses_by_direction_mₑ": {"at 8° from a": 23, "at 24° from [1−1−1]": "over 50", "at 19° from the normal to the ab plane": "over 50"}, "electron_density_of_states_mass_mₑ": 9.2, "effective_density_of_conduction_states_at_300_K_per_cm3": 7.1e+20, "conduction_bottom_at": "zone-boundary point k = (0.5, 0.5, 0.5)", "distance_to_the_next_conduction_band_of_its_spin_eV": 0.96, "distance_to_the_conduction_bottom_of_the_other_spin_eV": 0.99, "hole_mass_mₑ": "over 50", "hole_masses_by_direction_mₑ": {"at 5° from [1−11]": "over 50", "at 16° from b": "over 50", "at 13° from [10−1]": "over 50"}, "hole_density_of_states_mass_mₑ": 12, "effective_density_of_valence_states_at_300_K_per_cm3": 1e+21, "valence_top_at": "zone-boundary point k = (0, 0, 0.5)", "distance_to_the_next_valence_band_of_its_spin_eV": 0.1, "distance_to_the_valence_top_of_the_other_spin_eV": 0.24}, "structure": {"cell": {"a": 7.594, "b": 8.469, "c": 9.864, "alpha": 70.78, "beta": 84.66, "gamma": 77.5}, "sites": [["Co", "1a", 0, 0, 0], ["C", "2i", 0.1007, 0.7754, 0.7928], ["C", "2i", 0.1221, 0.2879, 0.0706], ["C", "2i", 0.2125, 0.4785, 0.1893], ["C", "2i", 0.2382, 0.4696, 0.4427], ["C", "2i", 0.3027, 0.4033, 0.3319], ["C", "2i", 0.3199, 0.4024, 0.5747], ["C", "2i", 0.4486, 0.266, 0.3555], ["C", "2i", 0.4442, 0.7951, 0.2641], ["C", "2i", 0.4684, 0.2672, 0.5977], ["C", "2i", 0.4676, 0.8014, 0.5128], ["O", "2i", 0.0378, 0.1284, 0.5786], ["O", "2i", 0.1318, 0.142, 0.8241], ["N", "2i", -0.006, 0.1964, 0.0915], ["N", "2i", 0.039, 0.673, 0.741], ["N", "2i", 0.1029, 0.3665, 0.1693], ["N", "2i", 0.2505, 0.8953, 0.1016], ["N", "2i", 0.2722, 0.8725, 0.2405], ["N", "2i", 0.4023, 0.8373, 0.0429], ["N", "2i", 0.4726, 0.2267, 0.8569], ["H", "2i", 0.0174, 0.2033, 0.4808], ["H", "2i", 0.0818, 0.88, 0.3751], ["H", "2i", 0.1185, 0.151, 0.7228], ["H", "2i", 0.1246, 0.6015, 0.181], ["H", "2i", 0.1246, 0.5762, 0.4243], ["H", "2i", 0.2132, 0.8341, 0.7447], ["H", "2i", 0.2289, 0.2971, -0.0109], ["H", "2i", 0.2504, 0.1616, 0.8367], ["H", "2i", 0.2712, 0.4575, 0.6591], ["H", "2i", 0.3103, 0.4964, 0.0999], ["H", "2i", 0.3536, 0.9077, 0.4949], ["H", "2i", 0.4949, 0.2115, 0.2698]], "relaxed_in": "r²SCAN+rVV10", "starting_structure": "a measured one from the Crystallography Open Database"}, "ground_state": {"method": "r²SCAN+rVV10", "program": "dft", "energy_above_hull_meV_per_atom": 216, "magnetic_order": "ferromagnetic", "kind_of_order_is_decided_in_this_method": false}, "notes_on_the_results": {"notes": ["Electrons, whose edge lies at the zone-boundary point k = (0.5, 0.5, 0.5): 22.7 mₑ at 8° from a, 130 at 24° from [1−1−1] and 210 at 19° from the normal to the ab plane, with a harmonic mean of 53. Their density-of-states mass, that of one band with both spins which would hold as many carriers as all their valleys do, is 9.25 mₑ. At the edge's own wavevector, the next band of its spin lies 0.99 eV higher. Among the states within 0.1 eV of the edge, that vertical distance falls to about 0.96 eV. The other spin's edge lies about 0.99 eV higher.", "Holes, whose edge lies at the zone-boundary point k = (0, 0, 0.5): 56 mₑ at 5° from [1−11], 450 at 16° from b and 1300 at 13° from [10−1], with a harmonic mean of 140. Their density-of-states mass, that of one band with both spins which would hold as many carriers as all their valleys do, is 11.9 mₑ. At the edge's own wavevector, the next band of its spin lies 0.12 eV lower. Among the states within 0.1 eV of the edge, that vertical distance falls to about 0.10 eV. The other spin's edge lies about 0.24 eV lower.", "The gap of these bands, 1.82 eV, is well under HSE06's, 4.34, but HSE06 can overstate the gaps of such compounds, so either may be the nearer.", "The remaining notes are on the crystal's structure and ground state.", "Its volume ends 6% smaller than in the measured structure from which it began. The calculation leaves out thermal and zero-point expansion.", "The magnetic order is undecided, since the lowest states are too close to rank with confidence. The spins lie 7.6 Å or more apart and hardly couple, so they would be paramagnetic at all but the lowest temperatures."]}, "run_times": {"this_property": ["r²SCAN+rVV10 single point with band energies, 4 runs (63 atoms, 90 k-points, spin-polarised): from 88 s (bands at 40 k-points) to 2.9 min (bands at 320 k-points) on 16 vCPUs (AMD EPYC), summing to 9.8 min.", "BoltzTraP2, band interpolation and Boltzmann transport (63 atoms, 4 bands, 50 irreducible k-points): 3 s on 4 vCPUs (AMD EPYC).", "Together these used 2.6 vCPU-hours."]}}